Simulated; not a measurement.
{"formula": "LaZnSn", "space_group": "P6_3/mmc", "property": "Seebeck coefficient against doping and temperature", "of": {"carriers": "electrons"}, "method": {"name": "Boltzmann equation at a constant relaxation time, on HSE06's bands with spin–orbit coupling, as our own script fitted them to its levels and r²SCAN's", "program": "The DFT code and BoltzTraP2 26.3.1", "known_error": "In our tests on five undoped semimetals at 300 K, it had the wrong sign in two, and missed the measured coefficients by 8 to 79 μV/K, while it gave another, Fe₂VAl, a false gap of about 1 eV. In later tests with the DFT code on ScAs and WSi₂, whose bands overlap by over 1 eV, it had the right signs, and missed their small coefficients by up to 7 μV/K. Our only test on a doped crystal whose bands overlap by over 0.1 eV in r²SCAN was Cu₃SbSe₄, which is really a semiconductor, and there it missed measured coefficients by up to 370 μV/K. Our checks add no k-points between the lines that a note describes, so a value can occasionally be off by several times what they show, above all where many bands cross near an edge, as in a supercell."}, "notes": ["Each mass is that of one parabolic band with as many electrons and the same conductivity or Seebeck coefficient. Those are of the electrons alone, and count the undoped crystal's own among them.", "The values without an axis are for grains of all orientations side by side.", "While one sign of carrier conducts, the coefficient depends on how the relaxation time changes with energy, and not on its length. The second set of values has scattering in proportion to the density of states, which in doped crystals missed measurements by more, nearly always falling short, and sometimes had the wrong sign. Among undoped semimetals it had the measured sign in CoSi, NbP, NbAs, TaAs and ScAs, but on r²SCAN's bands not in Fe₂VAl.", "Doping only moves the Fermi level in the static crystal's bands, which is crude at 10²¹ per cm³. Phonon drag and polarons are left out, and whether the crystal can be so doped or so heated isn't calculated."], "caution": "Some of these results are doubtful; see the notes after them.", "values": {"net_doping_per_cm3": [1e+18, 1e+19, 1e+20, 1e+21], "seebeck_coefficient_microvolt_per_K": {"300 K": [-16, -16, -16, -14], "600 K": [-30, -30, -30, -26], "900 K": [-37, -37, -38, -35]}, "seebeck_coefficient_with_scattering_by_density_of_states_microvolt_per_K": {"300 K": [-5, -5, -4, 0], "600 K": [-6, -6, -6, 4], "900 K": [-2, -2, -2, 6]}, "seebeck_coefficient_by_axis_microvolt_per_K": {"a": {"300 K": [-15, -15, -15, -15], "600 K": [-28, -28, -29, -28], "900 K": [-35, -35, -36, -38]}, "c": {"300 K": [-21, -21, -19, -11], "600 K": [-36, -36, -34, -17], "900 K": [-44, -44, -42, -21]}}, "conductivity_over_relaxation_time_1e18_per_ohm_m_s": {"300 K": [70, 70, 73, 99], "600 K": [70, 70, 73, 97], "900 K": [71, 71, 74, 95]}, "conductivity_over_relaxation_time_by_axis_1e18_per_ohm_m_s": {"a": {"300 K": [83, 84, 87, 120], "600 K": [84, 84, 87, 120], "900 K": [86, 86, 89, 120]}, "c": {"300 K": [43, 44, 46, 60], "600 K": [43, 43, 45, 58], "900 K": [42, 42, 44, 55]}}, "undoped_seebeck_coefficient_microvolt_per_K": {"300 K": -16, "600 K": -30, "900 K": -37}, "undoped_seebeck_coefficient_with_scattering_by_density_of_states_microvolt_per_K": {"300 K": -5, "600 K": -6, "900 K": -2}, "undoped_seebeck_coefficient_by_axis_microvolt_per_K": {"a": {"300 K": -15, "600 K": -28, "900 K": -35}, "c": {"300 K": -21, "600 K": -36, "900 K": -44}}, "undoped_conductivity_over_relaxation_time_1e18_per_ohm_m_s": {"300 K": 70, "600 K": 70, "900 K": 71}, "undoped_conductivity_over_relaxation_time_by_axis_1e18_per_ohm_m_s": {"a": {"300 K": 83, "600 K": 84, "900 K": 86}, "c": {"300 K": 43, "600 K": 43, "900 K": 42}}, "undoped_carriers_of_each_sign_per_cm3": {"300 K": 4.8e+20, "600 K": 5.1e+20, "900 K": 5.5e+20}, "fermi_level_above_the_conduction_band_bottom_eV": {"300 K": [0.22, 0.22, 0.24, 0.38], "600 K": [0.21, 0.21, 0.23, 0.37], "900 K": [0.2, 0.2, 0.22, 0.36]}, "conductivity_mass_in_electron_masses": {"300 K": [0.38, 0.38, 0.39, 0.48], "600 K": [0.4, 0.4, 0.41, 0.5], "900 K": [0.44, 0.44, 0.44, 0.53]}, "seebeck_mass_in_electron_masses": {"300 K": [0.91, 0.91, 0.91, 0.96], "600 K": [0.93, 0.93, 0.93, 0.92], "900 K": [0.93, 0.93, 0.93, 0.91]}, "highest_power_factor_over_relaxation_time_1e10_W_per_m_K2_s": {"300 K": null, "600 K": 7.0, "900 K": 12}, "doping_at_that_power_factor_per_cm3": {"300 K": null, "600 K": 5e+20, "900 K": 7e+20}, "seebeck_coefficient_at_that_power_factor_microvolt_per_K": {"300 K": null, "600 K": -29, "900 K": -37}, "overlap_of_these_bands_eV": 1.0}, "structure": {"cell": {"a": 4.581, "c": 17.359}, "sites": [["La", "2a", 0, 0, 0], ["La", "2b", 0, 0, 0.25], ["Zn", "4f", "1/3", "2/3", 0.1557], ["Sn", "4f", "1/3", "2/3", 0.617]], "relaxed_in": "r²SCAN", "starting_structure": "a calculated one from the Materials Project"}, "ground_state": {"method": "r²SCAN", "program": "dft", "energy_above_hull_meV_per_atom": 0, "magnetic_order": "none"}, "notes_on_the_results": {"notes": ["The bands are r²SCAN's, corrected by a fit to HSE06's own levels at 46 k-points. Near the edges the fit misses a point that is left out of it by about 12 meV, on average.", "The bands have an overlap of 1.00 eV, against an overlap of 0.69 eV in r²SCAN with spin–orbit coupling. A narrow gap or an overlap can change much with the method, and these results with it. HSE06 was made self-consistent on a thin k-mesh, which can widen a narrow gap by about 0.05 eV. HSE06 places f bands only roughly, so these results would be unreliable if the narrow f bands of La lay near a band edge, which this calculation doesn't tell.", "The sums count the calculated bands' states within 1.2 eV of the band edges, with BoltzTraP2's limit on the Fermi function's argument (fd._FD_XMAX) set to 60. For the second set, our script finds the mean squared velocity at each energy in bins of 0.005 meV, on up to eight randomly shifted k-meshes.", "BoltzTraP2 interpolated the bands from 1,874 k-points that symmetry leaves distinct, and misses further points near the edges by about 4 meV. The crystal's lattice planes lie up to 17.4 Å apart, so each k-point near a band edge was put on a line of 12 across the zone, at right angles to those planes. As a check, the sums were repeated with lines of half as many, and with a Fourier series that is smoother from one line to the next, and on a coarser mesh of the interpolated bands, each time with other random shifts. That changes the given tables of Seebeck coefficients and conductivities by 5% or less, with a coefficient's size taken as at least 86 μV/K and at most 500. Any that it changes by over 5%, or doesn't give, is null, as is an axis's coefficient wherever its conductivity is. So is any mass or power factor that rests on one, or itself changes by over 10%, or whose best doping isn't settled.", "If the real crystal has a gap, even HSE06 may leave it too narrow or closed, since the structure was relaxed without one, which can move the bonds that set it.", "The undoped crystal's own electrons and holes change the coefficient by 10 μV/K or more up to 10²¹ per cm³ at 300 K, up to 10²¹ at 600 K and up to 10²¹ at 900 K, and the second set's often at heavier doping and lower temperature too. Those values hang on the overlap, and on giving electrons and holes the same relaxation time.", "The undoped values hang on the overlap, and the coefficient above all on the assumption that electrons and holes have the same relaxation time.", "The highest power factor is sought among the dopings of 10¹⁷ to 10²¹ per cm³ that give the coefficient the carriers' own sign, and leave the Fermi level within 0.5 eV of the overlap. At 600 and 900 K its coefficient is under 100 μV/K in size, so the carriers' own conduction of heat would leave a poor thermoelectric."]}, "run_times": {"this_property": ["r²SCAN+SOC single point with band energies, 27 runs (12 atoms, 243 k-points): from 25 s (bands at 4 k-points) to 5.1 min (bands at 91 k-points) on 16 vCPUs, summing to 50 min.", "Gaussian-process model of a hybrid's correction to the bands, 4 runs: 2 s each on 4 vCPUs (AMD EPYC), summing to 8 s.", "HSE06+SOC single point with band energies, 4 runs (12 atoms, 16 k-points, light settings): from 10 min (bands at 9 k-points) to 18 min (bands at 12 k-points) on 32 vCPUs (AMD EPYC), summing to 59 min.", "BoltzTraP2, band interpolation and Boltzmann transport, 4 runs (12 atoms, 24 bands): from 2.3 min to 3.9 min (both of those: 1,874 irreducible k-points) on 4 vCPUs (Intel Xeon), summing to 12 min.", "Together these used 46 vCPU-hours."]}}